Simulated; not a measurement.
{"formula": "NaMnF3", "space_group": "Pnma", "property": "relaxed structure and ground state", "method": {"name": "revPBE", "program": "dft", "in_general": "The crystal is relaxed with density functional theory in a plane-wave PAW code, using revPBE, a GGA functional, with spin. DFT starts from a learned potential's guess (PET-MAD or PET-OMat) where that lies near the starting structure, and from the starting structure too where the guess goes far. A few collinear magnetic orders are tried wherever a moment survives, and the relaxation keeps the starting symmetry unless such an order lowers it. All this is at 0 K, for perfectly ordered crystals, without zero-point energy, spin–orbit coupling, a Hubbard U or long-range dispersion forces."}, "values": {"volume_Å3_per_atom": 13.9, "density_g_per_cm3": 3.22, "formation_energy_eV_per_atom": -2.461, "band_gap_eV": 2.59, "least_direct_gap_eV": 2.7, "magnetic_order": "antiferromagnetic", "net_spin_moment_μB_per_formula_unit": 0.0, "largest_atomic_spin_moment_μB": 4.21}, "structure": {"cell": {"a": 5.902, "b": 8.254, "c": 5.705}, "sites": [["Na", "4c", 0.0528, 0.25, 0.5139], ["Mn", "4a", 0, 0, 0], ["F", "4c", 0.4506, 0.25, 0.3876], ["F", "8d", 0.1979, 0.5597, 0.3054]], "relaxed_in": "revPBE", "starting_structure": "a measured one from the Crystallography Open Database", "before_relaxation": {"space_group": "Pnma", "cell": {"a": 5.747, "b": 8.004, "c": 5.548}, "sites": [["Na", "4c", 0.0532, 0.25, 0.4926], ["Mn", "4a", 0, 0, 0], ["F", "4c", 0.4466, 0.25, 0.3792], ["F", "8d", 0.1935, 0.5578, 0.3124]]}}, "measured": ["Measured at an unlisted temperature: a = 5.747 Å, b = 8.004 Å and c = 5.548 Å (Ricerca Scientifica 39, 21, 1969; COD 1527946). The relaxed volume is 8.9% larger. In the measured cell, the relaxed fractional coordinates put every atom within 0.12 Å of its measured place."], "notes_on_the_results": {"notes": ["Relaxed NaMnF₃: space group Pnma, 20 atoms in the primitive cell, 13.90 Å³ per atom, 3.22 g/cm³", "Neighbours: Na has 8 F at 2.37 to 2.95 Å [1 more F at 3.47 Å]. Mn has 6 F (2 at 2.15, 2 at 2.16 and 2 at 2.18 Å) [MnF₆ octahedron]. F1 has 2 Mn at 2.18 Å and 2 Na at 2.37 and 2.46 Å. F2 has 2 Mn at 2.15 and 2.16 Å (144° apart) and 3 Na (1 at 2.39, 1 at 2.72 and 1 at 2.95 Å). The shortest Na–Mn distance is 3.35 Å and Na–Na 4.00 Å.", "Formation energy: −2.461 eV per atom, from bcc Na (space group Im-3m), α-Mn (space group I-43m, taken as ferrimagnetic, unlike the real metal) and F₂ molecules.", "Magnetism: antiferromagnetic, with no net moment. Spins are opposed in all of the Mn–Mn pairs at 4.10 Å and in all at 4.13 Å. The spins form alternating (110) layers, 2.4 Å apart. The pairs that F bridges at over 140° are Mn–F–Mn at 4.10 Å (144°) and 4.13 Å (142°), all opposed. The moments within atomic spheres, whose radii are about 0.4 of each atom's shortest bond and so grow with it, are Mn ±4.21 μB.", "This is the lowest state found from 17 collinear starts. On the structure relaxed from parallel spins, rougher runs with fewer k-points give the states these energies in meV per Mn, by the share of Mn–Mn pairs that are opposed: this order (all at 4.10 Å, all at 4.13 Å and none at 5.70 Å), −43; all at 4.10 Å, half at 4.13 Å and none at 5.70 Å, −37; all at 4.10 Å, none at 4.13 Å and none at 5.70 Å, −30; half at 4.10 Å, all at 4.13 Å and none at 5.70 Å, −29; parallel, 0. With the full k-points, and relaxed only where that promised a gain, this state lies 43 meV per Mn below parallel spins. This order promised next to none, so its structure is the one to which the parallel start relaxed. The list leaves out further states, from −29 up.", "Band gap (revPBE): 2.59 eV, indirect, from the zone-boundary point k = (0, 0.5, 0.5) to Γ. The least direct gap is 2.70 eV, at Γ. Here k is in the reciprocal axes of the conventional cell."]}, "run_times": {"this_calculation": ["revPBE single point, 20 runs (spin-polarised): from 6 s (20 atoms, 24 k-points, light settings) to 35 s (40 atoms, 12 k-points, light settings) on 4 vCPUs, summing to 4.5 min.", "revPBE single point, 2 runs (20 atoms, 150 k-points, spin-polarised): 9 to 14 s each on 16 vCPUs.", "revPBE relaxation (20 atoms, 36 k-points, spin-polarised, 6 steps): 7 s on 16 vCPUs (AMD EPYC).", "revPBE single point with band energies, 3 runs (20 atoms, 150 k-points, spin-polarised): from 18 s (bands at 20 k-points) to 37 s (bands at 98 k-points) on 16 vCPUs, summing to 73 s.", "Together these used 45 vCPU-minutes."]}}